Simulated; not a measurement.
{"formula": "Hf2FeCoRh2Al2", "space_group": "P-4m2", "property": "relaxed structure and formation energy", "method": {"name": "r²SCAN", "program": "dft", "known_error": "On magnetic metals in our tests, it missed measured formation enthalpies by 0.08 eV per atom and volumes by 2% on average. Its competing phases and elements may have used any of our builds. Put on one zero, their energies agreed within 0.13 meV per atom in nine of ten, but about one magnetic run in fifty ended in another state."}, "notes": ["A learned potential took the relaxation's first steps, and DFT finished it. No distortion of lower symmetry was looked for, except any that an order of spins or orbitals brings, so the crystal may be unstable against one.", "The values with spin–orbit coupling rest on a further run, with no atom moved and the spins started along c. All the others leave it out.", "The hull is built from a list of measured and predicted phases of these elements, in the same method. Most of those were relaxed by a learned potential and then loosely by DFT, which in a few left the potential's cell as it was.", "In our tests the cohesive energies of 22 transition metals missed by 0.4 eV per atom on average, and a compound carries its elements' errors in proportion.", "The states at the Fermi level are averaged over about 0.1 eV.", "A label such as Rh1 counts that element's sites, in the structure's order.", "Our list of phases has no other structure of this formula, so none was compared.", "r²SCAN puts the magnetic metals Cr, Fe and Co too low in energy beside many of their compounds, so one that has been made can seem unstable, most of all where that element is among its competing phases. In our tests, the formation energies of CoSb, Co₂P, Zr₂Co, HfCo₂, FeGe, FeSi and Cr₃Si lay about 0.1 to 0.2 eV per atom above measured ones, but those of Pt's alloys with Cr or Fe (CrPt₃, FePt, FePt₃ and Fe₃Pt) lay about as far below.", "r²SCAN can give a metal moments that are too large, or that the real one lacks, and can choose the wrong order."], "structure": {"cell": {"a": 4.343, "c": 6.15}, "sites": [["Hf", "2g", 0, 0.5, 0.2492], ["Fe", "1a", 0, 0, 0], ["Co", "1c", 0.5, 0.5, 0.5], ["Rh", "1b", 0.5, 0.5, 0], ["Rh", "1d", 0, 0, 0.5], ["Al", "2g", 0, 0.5, 0.7501]], "relaxed_in": "r²SCAN", "before_relaxation": {"source": "a calculated one from the Open Quantum Materials Database", "space_group": "P-4m2", "cell": {"a": 4.358, "c": 6.168}, "sites": [["Hf", "2g", 0, 0.5, 0.2496], ["Fe", "1a", 0, 0, 0], ["Co", "1c", 0.5, 0.5, 0.5], ["Rh", "1b", 0.5, 0.5, 0], ["Rh", "1d", 0, 0, 0.5], ["Al", "2g", 0, 0.5, 0.7503]]}}, "values": {"formation_energy_eV_per_atom": -0.746, "energy_above_hull_meV_per_atom": 31, "cohesive_energy_eV_per_atom": 5.77, "band_gap_eV": 0.0, "states_at_fermi_level_per_eV_per_atom": 0.16, "unenhanced_sommerfeld_coefficient_mJ_per_K2_per_mol_of_atoms": 0.38, "density_g_per_cm3": 10.47, "volume_Å3_per_atom": 14.5, "magnetic_order": "antiferromagnetic", "kind_of_order_is_decided_in_this_method": true, "net_moment_μB_per_formula_unit": 0.0, "formation_energy_with_spin_orbit_eV_per_atom": -0.751, "band_gap_with_spin_orbit_eV": 0.0, "states_at_fermi_level_with_spin_orbit_per_eV_per_atom": 0.16, "dimensions_of_bonding": 3, "is_polar": false, "nearest_neighbours_Å": {"Co–Al": 2.66, "Fe–Al": 2.66, "Hf–Fe": 2.66, "Hf–Rh": 2.66, "Rh–Al": 2.66}, "neighbours": {"Hf": "2 Fe at 2.66 Å, 4 Rh at 2.66 Å, 2 Co at 2.66 Å and 6 Al (5 at 3.07 and 1 at 3.08 Å)", "Fe": "4 Hf at 2.66 Å, 4 Al at 2.66 Å and 6 Rh (4 at 3.07 and 2 at 3.08 Å)", "Co": "4 Al at 2.66 Å, 4 Hf at 2.66 Å and 6 Rh (4 at 3.07 and 2 at 3.08 Å)", "Rh1": "4 Hf at 2.66 Å, 4 Al at 2.66 Å, 4 Fe at 3.07 Å and 2 Co at 3.08 Å", "Rh2": "4 Al at 2.66 Å, 4 Hf at 2.66 Å, 4 Co at 3.07 Å and 2 Fe at 3.08 Å", "Al": "2 Fe at 2.66 Å, 4 Rh at 2.66 Å, 2 Co at 2.66 Å and 6 Hf (5 at 3.07 and 1 at 3.08 Å)"}, "lowest_mixture_of_other_formulas": [{"formula": "Co2HfAl", "space_group": "Fm-3m", "share_of_atoms": 0.25, "formation_energy_eV_per_atom": -0.554, "structure_is_from": "the Materials Project"}, {"formula": "Rh2HfAl", "space_group": "I4/mmm", "share_of_atoms": 0.25, "formation_energy_eV_per_atom": -1.094, "structure_is_from": "OQMD"}, {"formula": "HfFe2", "space_group": "Fd-3m", "share_of_atoms": 0.188, "formation_energy_eV_per_atom": -0.256, "structure_is_from": "the Materials Project"}, {"formula": "HfRhAl", "space_group": "Pnma", "share_of_atoms": 0.188, "formation_energy_eV_per_atom": -0.913, "structure_is_from": "our own calculations"}, {"formula": "RhAl", "space_group": "Pm-3m", "share_of_atoms": 0.125, "formation_energy_eV_per_atom": -1.167, "structure_is_from": "the Materials Project"}], "energy_above_that_mixture_meV_per_atom": 31}, "notes_on_the_results": {"notes": ["The formation energy is relative to hcp Hf, ferromagnetic bcc Fe, ferromagnetic fcc Co (lower in r²SCAN than its usual form), fcc Rh and fcc Al.", "Its electrons could fill whole bands, but these overlap the next by at least 1.02 eV."]}, "run_times": {"relaxation_and_ground_state": ["The learned potential PET-OMat, first guess at the structure, which DFT may not use (8 atoms): 8 s on 4 vCPUs (AMD EPYC).", "r²SCAN single point, 5 runs (8 atoms, spin-polarised): from 56 s (360 k-points, light settings) to 81 s (400 k-points, light settings) on 4 vCPUs (AMD EPYC), summing to 5.6 min.", "r²SCAN single point (16 atoms, 180 k-points, spin-polarised, light settings): 64 s on 16 vCPUs (AMD EPYC).", "r²SCAN relaxation, 3 runs (spin-polarised): from 22 s (8 atoms, 256 k-points, 7 steps) to 47 s (16 atoms, 384 k-points, 4 steps) on 16 vCPUs (AMD EPYC), summing to 94 s.", "r²SCAN single point, 9 runs (8 atoms): from 13 s (392 k-points, light settings) to 59 s (768 k-points, spin-polarised) on 4 vCPUs (AMD EPYC), summing to 5.4 min.", "r²SCAN single point, 11 runs (spin-polarised): from 21 s (16 atoms, 200 k-points, light settings) to 1.7 min (16 atoms, 256 k-points, light settings) on 16 vCPUs (AMD EPYC), summing to 9.3 min.", "r²SCAN relaxation (8 atoms, 256 k-points, spin-polarised, 8 steps): 2.5 min on 16 vCPUs (AMD EPYC).", "r²SCAN single point with band energies (16 atoms, 384 k-points, bands at 113 k-points, spin-polarised): 68 s on 16 vCPUs (AMD EPYC).", "r²SCAN single point with density of states (16 atoms, 5×5×5 k-mesh, 10×10×10 k-mesh for the density of states, spin-polarised): 40 s on 16 vCPUs (AMD EPYC).", "r²SCAN+SOC single point with density of states (16 atoms, 5×5×5 k-mesh, 10×10×10 k-mesh for the density of states): 77 s on 16 vCPUs (AMD EPYC).", "Together these used 5.4 vCPU-hours."]}}